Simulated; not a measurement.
{"property": "XPS core-level shifts at a defect", "host": "bixbyite In₂O₃", "formula": "In2O3", "space_group": "Ia-3", "defect": "Ga on a site of In next to a vacancy of O", "symbol": "Ga_In–v_O(+2)", "charge": 2, "series": ["Core-level shifts of Ga in bixbyite In₂O₃", "Core-level shifts of the host's atoms around a guest on a site of In next to a vacancy of O in bixbyite In₂O₃"], "method": "Every value is calculated by DFT, and not measured, in the plane-wave PAW program VASP 6.6.1. The cell has 160 sites, on a lattice from r²SCAN in our DFT code, with one mean-value k-point, a cutoff of 410 eV, a finer grid for the density than usual and the PAW files Ga_d_GW, In_d and O. The start is the lowest state of this charge in an earlier search of many sites, shapes and spins, in r²SCAN and HSE06. Its relaxation is in the meta-GGA r²SCAN, as a closed shell. That state's bonds, charges and core levels are used to choose at most three atoms, within 5.5 Å of the defect. On that structure, r²SCAN, the screened hybrid HSE06 and the GGA PBEsol give each one's binding energy as the difference of two total energies (ΔSCF), without and with a whole core hole. Its electron leaves the cell, the valence electrons relax, and the atoms and the other core electrons are held. The hole has no spin, and there is no spin–orbit coupling. Such an energy holds a constant of the PAW file, so only its shift is given, from a reference in the same supercell. Our own code aligns each cell with the perfect one by its far atoms' core levels, and takes out the potential of a charged defect's images, as Kumagai and Oba's point charges (Phys. Rev. B 89, 195205) in the crystal's calculated static permittivity. Bader charges are from critic2, with the smooth valence density summed in the whole density's basins, so they can differ from all-electron ones. The warm-ups start from neutral atoms' density, which in a charged cell draws a harmless warning from VASP's mixer (BRMIX).", "definitions": "A positive shift is to a higher binding energy. It's that between two peaks of one sample, with one Fermi level, in the limit of few defects. A defect that moves the Fermi level also moves all the peaks together, which isn't counted. A charged defect's own potential is counted, with no screening by free carriers or by a nearby defect of the other sign. The initial-state part is from the Kohn–Sham core level in the ground state, and the screening part is the rest, which is negative where the electrons screen the hole better than at the reference. The final state is the one that an SCF with a closed shell reached, and there are no satellites, widths or intensities. Few atoms lie beside a dilute defect, so a shift doesn't show that its peak could be seen. A small v is a vacancy.", "lab_check": "This method missed its lab check, whose mark was a mean miss of 25%. On 36 shifts of a host's atom with one or two known bonds changed, r²SCAN's mean miss was 0.63 eV, or 56% of the measured shifts' mean size (59% in HSE06 and 52% in PBEsol). Of the 34 that were measured at 0.3 eV or more, it gave 33 the right sign and 1 almost no shift, but it gave the smaller shift of Si–H in silicon the wrong sign. All are lines of O, C, Si, Ge or As, so no metal's line was checked, and none was measured at a lone defect in a bulk crystal. They are of the same bond at a surface, at an interface or in a film, where its strain, screening and charge differ. Our shift was too large in 13 of the 14 where our defect was charged (mostly O–H), and too small in 15 of the 22 where it was neutral. On 6 shifts between two forms of a guest, mostly in heavily doped or implanted samples, r²SCAN's mean miss was 2.55 eV (89%), with every sign right. Most of that miss is from two shifts in SiO₂ between forms of opposite charge, which it made about 2.5 times too large.", "known_error": "In our tests in r²SCAN, a cell about twice as large moved 35 shifts at 16 charged defects by a mean 0.02 eV (1.5% of their mean size) and at most 0.08, and 12 shifts at 6 neutral ones by a mean 0.04 eV (6%) and at most 0.15, at a deep defect in silicon. A cutoff of 600 eV with harder PAW files for the light elements moved 20 shifts by a mean 0.01 eV (0.7%). Like atoms' core levels in the perfect cells differ by up to 0.04 eV, and mostly by under 0.01, so a shift of under 0.1 eV means little. Searching 61 defects again, with three times the random moves, found a lower state at 7 of their 183 stable charges (4%).", "lines": [{"line": "Ga 2p", "atom": "Ga1", "which": "the defect's own Ga", "neighbours_in_r²SCAN": "5 O at 1.88 to 2.09 Å", "Bader_charge_in_r²SCAN_e": 1.91, "against": "the line of Ga_In(0) in the same crystal", "shift_eV": {"r²SCAN": 0.79, "HSE06": 0.81, "PBEsol": 0.78}, "agreement_between_methods": "The three methods agree on the sign. They span 0.03 eV, or 4% of their mean size.", "parts_in_r²SCAN_eV": {"initial_state": 0.82, "screening": -0.03}, "alignment_and_images_included_in_r²SCAN_eV": 0.54, "reference_sites_in_r²SCAN": [{"neighbours": "6 O at 2.05 Å", "Bader_charge_e": 1.96}]}, {"line": "O 1s", "atom": "O3", "which": "the O whose bonds the defect changes most, or one of several such, which is on or near a site of its own, 2.0 Å from the nearest part of the defect", "neighbours_in_r²SCAN": "1 Ga at 1.96 Å and 3 In at 2.14 to 2.41 Å", "Bader_charge_in_r²SCAN_e": -1.28, "against": "the line of O in the perfect crystal", "shift_eV": {"r²SCAN": 1.06, "HSE06": 1.09, "PBEsol": 1.0}, "agreement_between_methods": "The three methods agree on the sign. They span 0.09 eV, or 9% of their mean size.", "parts_in_r²SCAN_eV": {"initial_state": 1.21, "screening": -0.15}, "alignment_and_images_included_in_r²SCAN_eV": 0.47, "reference_sites_in_r²SCAN": [{"neighbours": "4 In at 2.13 to 2.23 Å", "Bader_charge_e": -1.29}]}, {"line": "In 3d", "atom": "In8", "which": "the In whose bonds the defect changes most, or one of several such, which is on or near a site of its own, 2.4 Å from the nearest part of the defect", "neighbours_in_r²SCAN": "5 O at 2.10 to 2.16 Å", "Bader_charge_in_r²SCAN_e": 1.87, "against": "the line of In on the same kind of site in the perfect crystal", "shift_eV": {"r²SCAN": 1.11, "HSE06": 1.17, "PBEsol": 1.07}, "shift_from_the_mean_line_of_all_its_sites_eV": {"r²SCAN": 1.07, "HSE06": 1.12, "PBEsol": 1.03}, "agreement_between_methods": "The three methods agree on the sign. They span 0.10 eV, or 9% of their mean size.", "parts_in_r²SCAN_eV": {"initial_state": 1.18, "screening": -0.07}, "alignment_and_images_included_in_r²SCAN_eV": 0.45, "reference_sites_in_r²SCAN": [{"is_this_atom's": true, "share": 0.25, "neighbours": "6 O at 2.18 Å", "Bader_charge_e": 1.94, "shift_from_the_mean_eV": -0.04}, {"share": 0.75, "neighbours": "6 O at 2.13 to 2.23 Å", "Bader_charge_e": 1.94, "shift_from_the_mean_eV": 0.01}]}], "structure_in_r²SCAN": {"shape": "One Ga lies on a 6-fold site of In, with 5 O at 1.88 to 2.09 Å. A 4-fold site of O is empty, 2.42 Å from the Ga. The site of In that holds Ga is of kind 2 of 2, which has 6 O at 2.13 to 2.23 Å in the perfect crystal.", "largest_force_eV_per_Å": 0.03, "triplet_above_the_closed_shell_at_this_structure_and_k_point_eV": 2.17, "nearest_and_most_shifted_atoms": {"columns": "atom, x, y and z (Å from the defect's middle), Bader charge (e), and initial-state shift (eV; Ga 2p, In 3d and O 1s) from its own site in the perfect crystal, or for one of the defect's own atoms from its reference", "rows": ["Ga1 -0.632 0.670 -0.781 +1.91 +0.82", "O2 -1.606 2.066 -1.578 -1.30 +0.72", "O3 -1.711 -0.141 0.645 -1.28 +1.21", "O4 0.522 1.825 0.318 -1.28 +0.98", "O5 0.875 -0.155 -1.758 -1.28 +1.06", "O6 -1.736 -0.592 -2.026 -1.28 +0.68", "In7 -1.020 -1.687 1.952 +1.85 +1.12", "In8 2.074 -1.660 -0.788 +1.87 +1.18", "In9 2.088 1.057 1.610 +1.87 +1.00", "O10 3.235 -0.271 0.328 -1.27 +1.13", "O11 0.658 -2.478 2.855 -1.28 +0.92", "In12 -3.111 0.904 -2.847 +1.94 +0.49", "O13 -1.667 -2.963 0.332 -1.28 +0.80", "O14 2.936 -0.191 3.070 -1.28 +0.71", "O15 2.924 -3.024 0.648 -1.28 +0.69", "O16 0.563 -2.954 -1.584 -1.28 +0.78"]}, "references": {"Ga_In(0)": "One Ga lies on a 6-fold site of In, with 6 O at 2.05 Å. The site of In that holds Ga is of kind 1 of 2, which has 6 O at 2.18 Å in the perfect crystal."}, "primitive_cell_Å": ["5.0785 5.0785 5.0785", "5.0785 -5.0785 -5.0785", "-5.0785 5.0785 -5.0785"], "supercell_matrix": [[-1, 1, 0], [-1, -1, -2], [-1, -2, -1]], "nearest_image_Å": 14.4}, "run_times": ["r²SCAN relaxation in VASP, with core levels and a triplet's single point, 2 runs (159 to 160 atoms): 1,233 to 1,248 s each on 16 vCPUs (AMD EPYC, Intel Xeon).", "r²SCAN relaxation of the perfect cell in VASP, with core levels (160 atoms): 517 s on 16 vCPUs (AMD EPYC).", "r²SCAN single point in VASP, and its Bader charges in critic2, 3 runs (159 to 160 atoms): 512 to 1,088 s each on 16 vCPUs (AMD EPYC, Intel Xeon).", "r²SCAN single points without a core hole and with each, in VASP, from a semilocal warm-up, 4 runs (159 to 160 atoms): 1,145 to 3,266 s each on 16 vCPUs (AMD EPYC, Intel Xeon).", "HSE06 single point without a core hole, in VASP, from a semilocal warm-up, 3 runs (159 to 160 atoms): 1,811 to 2,300 s each on 16 vCPUs (AMD EPYC).", "HSE06 single point with a core hole, in VASP, from a semilocal warm-up, 7 runs (159 to 160 atoms): 1,771 to 3,663 s each on 16 vCPUs (AMD EPYC, Intel Xeon).", "PBEsol single points without a core hole and with each, in VASP, from a semilocal warm-up, 4 runs (159 to 160 atoms): 456 to 1,661 s each on 16 vCPUs (AMD EPYC, Intel Xeon).", "PBEsol single point without a core hole, in VASP, from a semilocal warm-up (160 atoms): 293 s on 16 vCPUs (Intel Xeon)."]}